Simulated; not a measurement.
{"formula": "Ac2Zr2O7", "space_group": "Fd-3m", "property": "phonon spectrum", "method": {"name": "harmonic phonons by finite displacements in r²SCAN", "program": "The DFT code for the forces and phonopy 4.13 for the interpolation, with our own scripts for the force constants and sums", "known_error": "In our tests of r²SCAN on insulators without moments, the highest optical frequency at Γ, without any longitudinal shift, was typically 1.3% from the measured one (91 crystals) and the entropy at 298 K 1.2% (62), with nine in ten within about 6 and 4%, but one soft polar mode was 30% too low."}, "notes": ["The force constants are from frozen waves at 3 distinct wavevectors, on a superlattice that is at least 15 Å across.", "The LO–TO splitting is from Born charges and ε∞ found by perturbation theory with r²SCAN.", "The sums over the modes are given whether or not the crystal survives to each temperature, and leave out anharmonicity and thermal expansion.", "An instability between the calculated wavevectors could be missed, as could a weak one to a uniform strain.", "The Debye temperature is that of a Debye spectrum with the same mean frequency, and can lie far from the usual one, which rests on the sound waves.", "The dispersion's lines are in the reciprocal axes of the conventional cell, and run from Γ up to the wave that doubles the primitive cell. A point with * is interpolated, which is least sure for the lowest branches, and can make a real mode imaginary. At ζ = 0 the longitudinal modes have their shift for that direction.", "The vibrations are calculated without spin–orbit coupling, which can shift them with such heavy atoms.", "The remaining notes are on the crystal's structure and ground state.", "The gap in r²SCAN is typically 20 to 30% too narrow, by our tests.", "With spin–orbit coupling a gap in r²SCAN is usually too narrow, so it needn't be nearer the real one than the gap without."], "values": {"has_imaginary_modes": false, "highest_frequency_cm-1": 718, "optical_frequencies_at_gamma_cm-1": [45, 45, 45, 75, 75, 91, 91, 91, 108, 108, 108, 132, 132, 132, 152, 152, 190, 190, 190, 211, 239, 239, 239, 245, 245, 245, 263, 263, 263, 267, 290, 290, 290, 300, 300, 300, 300, 300, 353, 355, 355, 361, 361, 361, 389, 389, 389, 452, 452, 452, 473, 497, 497, 497, 508, 508, 508, 512, 512, 512, 709, 709, 709], "frequencies_at_zone_boundary_cm-1": {"L": [47, 53, 53, 61, 61, 80, 80, 100, 103, 103, 105, 105, 127, 133, 163, 163, 170, 178, 178, 186, 195, 195, 200, 200, 201, 220, 245, 249, 253, 253, 274, 274, 281, 283, 283, 285, 308, 308, 313, 313, 349, 349, 363, 371, 371, 373, 373, 383, 386, 391, 419, 419, 495, 502, 508, 510, 510, 514, 514, 515, 515, 524, 627, 709, 709, 709], "X": [53, 53, 64, 64, 72, 72, 96, 96, 99, 99, 110, 110, 164, 164, 165, 165, 169, 169, 180, 180, 181, 181, 202, 202, 223, 223, 244, 244, 248, 248, 251, 251, 284, 284, 311, 311, 313, 313, 322, 322, 342, 342, 357, 357, 374, 374, 379, 379, 389, 389, 407, 407, 502, 502, 502, 502, 512, 512, 522, 522, 523, 523, 669, 669, 712, 712]}, "dispersion_cm-1": {"(ζ, 0, 0)": {"ζ = 0": [0, 0, 0, 45, 45, 45, 75, 75, 91, 91, 92, 108, 108, 114, 132, 132, 132, 152, 152, 190, 190, 211, 223, 239, 239, 245, 245, 245, 245, 263, 263, 263, 267, 290, 290, 290, 300, 300, 300, 300, 353, 355, 355, 357, 361, 361, 389, 389, 389, 437, 452, 452, 473, 497, 497, 497, 508, 508, 508, 512, 512, 512, 631, 709, 709, 709], "ζ = 1/2*": [44, 44, 52, 54, 54, 73, 78, 88, 102, 102, 105, 105, 125, 129, 144, 144, 156, 162, 169, 187, 187, 198, 211, 211, 222, 238, 247, 252, 252, 253, 264, 269, 286, 286, 293, 295, 295, 305, 305, 312, 339, 340, 364, 366, 366, 368, 380, 380, 393, 408, 430, 430, 499, 503, 504, 504, 506, 507, 507, 518, 518, 519, 637, 700, 710, 710], "ζ = 1": [53, 53, 64, 64, 72, 72, 96, 96, 99, 99, 110, 110, 164, 164, 165, 165, 169, 169, 180, 180, 181, 181, 202, 202, 223, 223, 244, 244, 248, 248, 251, 251, 284, 284, 311, 311, 313, 313, 322, 322, 342, 342, 357, 357, 374, 374, 379, 379, 389, 389, 407, 407, 502, 502, 502, 502, 512, 512, 522, 522, 523, 523, 669, 669, 712, 712]}, "(ζ, ζ, 0)": {"ζ = 0": [0, 0, 0, 45, 45, 45, 75, 75, 91, 91, 92, 108, 108, 114, 132, 132, 132, 152, 152, 190, 190, 211, 223, 239, 239, 245, 245, 245, 245, 263, 263, 263, 267, 290, 290, 290, 300, 300, 300, 300, 353, 355, 355, 357, 361, 361, 389, 389, 389, 437, 452, 452, 473, 497, 497, 497, 508, 508, 508, 512, 512, 512, 631, 709, 709, 709], "ζ = 1/2*": [49, 51, 57, 59, 64, 74, 81, 94, 101, 105, 109, 121, 130, 145, 145, 149, 162, 173, 185, 185, 189, 190, 198, 213, 216, 239, 241, 246, 247, 258, 263, 273, 276, 285, 287, 297, 301, 302, 319, 329, 333, 335, 364, 368, 368, 378, 378, 379, 389, 395, 419, 421, 498, 502, 504, 507, 510, 511, 516, 519, 519, 520, 636, 694, 709, 717], "ζ = 1": [53, 53, 64, 64, 72, 72, 96, 96, 99, 99, 110, 110, 164, 164, 165, 165, 169, 169, 180, 180, 181, 181, 202, 202, 223, 223, 244, 244, 248, 248, 251, 251, 284, 284, 311, 311, 313, 313, 322, 322, 342, 342, 357, 357, 374, 374, 379, 379, 389, 389, 407, 407, 502, 502, 502, 502, 512, 512, 522, 522, 523, 523, 669, 669, 712, 712]}, "(ζ, ζ, ζ)": {"ζ = 0": [0, 0, 0, 45, 45, 45, 75, 75, 91, 91, 92, 108, 108, 114, 132, 132, 132, 152, 152, 190, 190, 211, 223, 239, 239, 245, 245, 245, 245, 263, 263, 263, 267, 290, 290, 290, 300, 300, 300, 300, 353, 355, 355, 357, 361, 361, 389, 389, 389, 437, 452, 452, 473, 497, 497, 497, 508, 508, 508, 512, 512, 512, 631, 709, 709, 709], "ζ = 1/4*": [38, 38, 46, 54, 54, 73, 78, 78, 97, 97, 107, 107, 119, 124, 130, 150, 150, 162, 162, 192, 192, 201, 212, 212, 218, 229, 248, 259, 260, 260, 271, 271, 277, 280, 284, 284, 298, 298, 313, 313, 343, 343, 359, 364, 364, 369, 386, 386, 388, 411, 436, 436, 495, 496, 503, 503, 508, 512, 512, 513, 513, 515, 629, 709, 709, 709], "ζ = 1/2": [47, 53, 53, 61, 61, 80, 80, 100, 103, 103, 105, 105, 127, 133, 163, 163, 170, 178, 178, 186, 195, 195, 200, 200, 201, 220, 245, 249, 253, 253, 274, 274, 281, 283, 283, 285, 308, 308, 313, 313, 349, 349, 363, 371, 371, 373, 373, 383, 386, 391, 419, 419, 495, 502, 508, 510, 510, 514, 514, 515, 515, 524, 627, 709, 709, 709]}}, "density_of_states": {"bin_width_cm-1": 40, "percent_of_modes": [0, 9, 8, 6, 10, 7, 10, 9, 5, 11, 3, 0, 13, 3, 0, 1, 1, 4]}, "mean_frequency_cm-1": 300, "mean_frequency_by_element_cm-1": {"Ac": 101, "Zr": 214, "O": 381}, "debye_temperature_of_the_mean_frequency_K": 575, "widest_gap_cm-1": 102, "branch_groups": [{"branches": 52, "range_cm-1": [0, 452], "kinetic_energy_percent": {"O": 55, "Ac": 23, "Zr": 22}}, {"branches": 10, "range_cm-1": [473, 525], "kinetic_energy_percent": {"O": 97}}, {"branches": 4, "range_cm-1": [627, 718], "kinetic_energy_percent": {"O": 96}}], "zero_point_energy_meV_per_atom": 55.8, "vibrational_free_energy_meV_per_atom": {"50 K": 55, "100 K": 53, "200 K": 41, "298 K": 21, "600 K": -78, "1000 K": -267}, "vibrational_entropy_J_per_K_mol_atoms": {"50 K": 2.2, "100 K": 6.7, "200 K": 15.9, "298 K": 23.4, "600 K": 38.9, "1000 K": 51.3}, "isochoric_heat_capacity_J_per_K_mol_atoms": {"50 K": 4.0, "100 K": 9.5, "200 K": 17.0, "298 K": 20.4, "600 K": 23.6, "1000 K": 24.4}, "isochoric_specific_heat_at_298_K_J_per_g_K": 0.3, "mean_on_site_force_constant_N_per_m": {"Ac": 201, "Zr": 303, "O": 158}, "rms_displacement_along_one_axis_at_298_K_Å": {"Ac": 0.078, "Zr": 0.061, "O": 0.081}, "rms_displacement_along_one_axis_at_0_K_Å": {"Ac": 0.031, "Zr": 0.033, "O": 0.058}}, "structure": {"origin_choice": 2, "cell": {"a": 11.01}, "sites": [["Ac", "16c", 0, 0, 0], ["Zr", "16d", 0.5, 0.5, 0.5], ["O", "8a", 0.125, 0.125, 0.125], ["O", "48f", 0.4228, 0.125, 0.125]], "relaxed_in": "r²SCAN", "starting_structure": "a calculated one from the Alexandria database"}, "ground_state": {"method": "r²SCAN", "program": "dft", "energy_above_hull_meV_per_atom": 0, "magnetic_order": "none"}, "notes_on_the_results": {"notes": ["The optical frequencies at Γ are without the shift of the longitudinal modes, which takes none above the highest.", "The zone's boundary is listed only where a wave doubles the cell. The softest mode there has 100% of its kinetic energy on Ac, and moves the atoms mostly across the wavevector. Ac moves furthest."]}, "run_times": {"this_property": ["r²SCAN single point, 7 runs (22 atoms, 32 k-points): 20 s to 1.9 min each on 4 vCPUs (Intel Xeon), summing to 11 min.", "r²SCAN single point, 13 runs (44 atoms, 16 k-points): 21 to 83 s each on 16 vCPUs, summing to 12 min.", "r²SCAN DFPT permittivity and Born charges with their ground state (22 atoms, 3×3×3 k-mesh, 4×4×4 k-mesh for the field's response in a reduced basis): 60 s on 16 vCPUs (AMD EPYC).", "phonopy, phonon spectrum and thermal properties from given force constants (22 atoms): 6 s on 4 vCPUs (Intel Xeon).", "phonopy, phonon density of states from given force constants (22 atoms): 2 s on 4 vCPUs (Intel Xeon).", "phonopy, phonon dispersion from given force constants (22 atoms): 2 s on 4 vCPUs (Intel Xeon).", "Together these used 4.2 vCPU-hours."]}}